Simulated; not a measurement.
{"formula": "ScCoIr", "space_group": "Imma", "property": "optical response and colour of a metal", "method": {"name": "r²SCAN", "program": "dft", "known_error": "In our tests on 21 metals, its reflectance near 633 nm missed the measured one by 4 percentage points in the median, but by 19 to 28 in copper, TiN and AuAl₂, and in an earlier test by 38 in VN."}, "notes": ["The spectrum is that of independent particles, without local fields or spin–orbit coupling. The free electrons' damping isn't calculated, but taken as 0.1 eV. The transitions between bands are smeared by 0.1 eV, and their lifetimes, which would smooth peaks and dips, are left out.", "A reflectance is a flat surface's at normal incidence, and the colour is that of its mirror reflection in daylight. They and ε are means over polarisations. The film is free-standing and has that mean ε, and the sunlight is AM1.5G. The sphere is far smaller than the wavelength, and a value for a range is a mean over photon energy.", "These are the figures of the magnetic order that is given, and can change much with that order. The plasma energy and colour can be far off if the moments are false.", "The lowest plasmon is taken as the first energy at which ε₁ rises through zero with an ε₂ under 2, or under 5 if that zero is sharp.", "The remaining notes are on the crystal's structure and ground state.", "r²SCAN puts the magnetic metals Cr, Fe and Co too low in energy beside many of their compounds, so one that has been made can seem unstable, most of all where that element is among its competing phases.", "r²SCAN can give a metal moments that are too large, or that the real one lacks, and can choose the wrong order."], "values": {"unscreened_plasma_energy_of_free_electrons_eV": 3.83, "least_unscreened_plasma_energy_over_polarisations_eV": 3.72, "polarisation_of_plasmon_and_onset": "none, as they are those of the mean ε", "lowest_plasmon_eV": null, "interband_onset_eV": null, "reflectance_percent": {"450 nm": 58, "550 nm": 60, "633 nm": 61, "650 nm": 62}, "permittivity_at_633_nm": {"ε1": -3.9, "ε2": 29}, "interband_ε2": {"0.5 eV": 69, "0.75 eV": 55, "1 eV": 44, "1.25 eV": 35, "1.5 eV": 35, "2 eV": 27, "3 eV": 16, "5 eV": 8.7}, "plasmonic_quality_−ε1/ε2_at_633_nm": 0.14, "colour_CIELAB": {"L*": 82, "a*": -1, "b*": 2, "C*": 2}, "sunlight_absorbed_by_an_opaque_piece_percent": 38, "daylight_through_a_10_nm_film_percent": 17, "width_of_hyperbolic_range_eV": 0.0, "absorption_of_a_small_sphere_in_water_um2_per_um3": {"400 to 700 nm": 12, "700 to 1350 nm": 3.9}, "mean_interband_ε2_from_800_to_2500_nm": 46}, "structure": {"cell": {"a": 4.819, "b": 5.419, "c": 6.997}, "sites": [["Sc", "4e", 0, 0.25, 0.6192], ["Co", "4c", 0.25, 0.25, 0.25], ["Ir", "4a", 0, 0, 0]], "relaxed_in": "r²SCAN", "starting_structure": "a calculated one from the Alexandria database"}, "ground_state": {"method": "r²SCAN", "program": "dft", "energy_above_hull_meV_per_atom": 95, "magnetic_order": "ferromagnetic"}, "notes_on_the_results": {"notes": ["The free electrons' plasma energy is 3.83 eV (3.7 along a, 3.7 along b and 4.0 along c). The mean ε₁ first rises through zero at 1.14 eV, but with an ε₂ of 38 that is too damped to count as a plasmon. The mean ε has no plasmon up to 24 eV.", "The mean ε₂ of the transitions between bands is already over 1 at 0.3 eV, the lowest energy that is looked at, so no onset is given.", "At 633 nm, depending on the polarisation, it reflects 62% along a, 57% along b and 65% along c, a contrast of 8 points.", "The absorption of a small sphere of it in water has no strong, clear peak between 0.5 and 5 eV, but rises to 61 μm² per μm³ by 5 eV. The sphere's plasmon needs ε₁ near −3.5 and a small ε₂.", "From 0.79 eV to 1.30 eV, ε₁ is negative for one polarisation and positive for another, and that is the widest of several such stretches. But to count as hyperbolic it has to be larger in size than ε₂ in both, and no such range is 0.05 eV wide. Within that stretch it comes nearest at 0.88 eV, where ε is 3.4 + 46i along a, −8.9 + 49i along b and −1.1 + 56i along c."]}, "run_times": {"this_property": ["r²SCAN single point with independent-particle optics (6 atoms, 10×10×10 k-mesh, 107 bands, k·p interpolation between the k-points, spin-polarised): 99 s on 4 vCPUs (AMD EPYC)."]}}